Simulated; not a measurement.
{"formula": "Nd3Cu4Ge4", "space_group": "Immm", "property": "surface energy and work function", "of": {"face": "(1 0 0)", "termination": "Nd3Cu4Ge4, with Nd3Cu4Ge4 at 2.15 Å beneath it as cut"}, "method": {"name": "r²SCAN on a slab", "program": "our DFT code", "known_error": "In our r²SCAN tests, work functions were 0.2 eV too low on average and up to 0.7 (37 faces of 16 crystals), and five elements' mean surface energies within 21% of measurement; compounds' are untested."}, "notes": ["The surface stress is rough: in our test on one face of a metal, it went from 0.8 to 1.9 N/m with the mesh and the thickness.", "The cut breaks 16.7 Nd–Cu (3.06 to 3.43 Å), 16.7 Nd–Ge (3.01 to 3.14 Å) and 8.4 Cu–Ge (2.59 Å) bonds per nm², for the two new faces together.", "The slab is bare and stoichiometric. A learned potential (PET-OMat) chose its cut and starting positions, from which r²SCAN relaxed it. A reconstruction may have been missed, and no other thickness was tried.", "The remaining notes are on the crystal's structure and ground state.", "Nd is calculated as trivalent, with its 4f electrons held in the core, so their moment and levels are left out. Its PAW file is pslibrary's, regenerated with an added f projector that was set by agreement with VASP."], "values": {"surface_energy_J_per_m2": 1.53, "work_function_eV": 3.88, "tensile_surface_stress_averaged_over_directions_N_per_m": 1.6, "outer_atoms_move_out_from_slab_middle_A": {"Nd": -0.01, "Cu": -0.23, "Ge": 0.08}}, "structure": {"cell": {"a": 4.31, "b": 6.71, "c": 14.272}, "sites": [["Nd", "2a", 0, 0, 0], ["Nd", "4j", 0.5, 0, 0.3662], ["Cu", "8l", 0, 0.3158, 0.3348], ["Ge", "4h", 0, 0.1873, 0.5], ["Ge", "4i", 0, 0, 0.2159]], "relaxed_in": "r²SCAN", "starting_structure": "a calculated one from the Materials Project", "slab": {"atoms": 55, "thickness_A": 10.8, "surface_cell": {"a": 6.71, "b": 14.27, "gamma": 90.0}}}, "ground_state": {"method": "r²SCAN", "program": "our DFT code", "energy_above_hull_meV_per_atom": 15, "magnetic_order_without_4f_moments": "none"}, "run_times": {"this_property": ["The learned potential PET-OMat, first guess at the structure, which DFT may not use (11 atoms): 11 s on 4 vCPUs (AMD EPYC).", "The learned potential PET-OMat, screening and relaxations of candidate slabs, 4 runs (at most 112 atoms): from 45 s (1 face) to 4.3 min (13 faces) on 16 vCPUs, summing to 6.9 min.", "Our DFT code, r²SCAN relaxation in a fixed cell, 3 runs (cell with vacuum): from 35 s (22 atoms, 45 k-points, 6 steps) to 2.2 min (55 atoms, 18 k-points, 5 steps) on 16 vCPUs, summing to 3.6 min.", "Our DFT code, r²SCAN relaxation in a fixed cell (22 atoms, 54 k-points, cell with vacuum, 4 steps): 5 s on one H100 GPU.", "Our DFT code, r²SCAN single point, 4 runs: from 98 s (11 atoms, 1,170 k-points) to 4.6 min (22 atoms, 117 k-points, cell with vacuum) on 4 vCPUs, summing to 14 min.", "Our DFT code, r²SCAN single point, 4 runs: from 51 s (44 atoms, 49 k-points, cell with vacuum) to 2.9 min (55 atoms, 36 k-points, cell with vacuum) on 16 vCPUs, summing to 7.0 min.", "Together these used 5.6 vCPU-hours and 5 s of an H100.", "These runs were for 4 cuts of its faces together."]}}